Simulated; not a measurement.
{"formula": "Sb4Te3Se3", "space_group": "Cm", "property": "one free layer's structure and bands, and the energy to peel it off the crystal", "method": {"name": "r²SCAN+rVV10, with HSE06 for the gap that is marked so", "program": "dft", "known_error": "In our tests its exfoliation energies lay within the wide scatter of measurements for three crystals and 35% under the one measurement for a fourth, the gaps of 11 monolayers were on average a fifth narrower than tunnelling spectra give on a substrate (which itself narrows them), and the ionisation energies of three dichalcogenides were within 0.15 eV of the usual values on a substrate, so that with the narrow gaps their affinities came out 0.4 to 0.6 eV too large, while wide-gap BN's ionisation energy was 1.5 eV too small. Those tests were all without HSE06."}, "notes": ["Here k is in the reciprocal vectors of the layer's cell.", "The layer is polar, so its ionisation energies and affinities are for its lower face and then its upper one, by the heights in its structure.", "The layer's other figures leave out spin–orbit coupling.", "The shortest contact between the crystal's layers is Te–Te.", "The layer was relaxed with about 14 Å of vacuum between its images, keeping its symmetry, and wasn't tested for distortions or unstable vibrations. Its cell is converged to about 0.3% by its stress, with any steps made between relaxations in fixed cells.", "The space group and the ground state are the bulk crystal's, as are the sizes of the errors in the later notes, though their warnings about the method hold for the layer too.", "The remaining notes are on the crystal's structure and ground state.", "Without spin–orbit coupling, a narrow gap in r²SCAN+rVV10 of a compound of Sb, Te, Hg or Tl can be too wide as well as too narrow.", "With spin–orbit coupling a gap in r²SCAN+rVV10 is usually too narrow, so it needn't be nearer the real one than the gap without."], "caution": "Some of these results are doubtful; see the notes after them.", "structure": {"free_layer": {"layer_group_in_its_standard_setting": "pm11", "cell": {"a": 4.143, "b": 7.176, "gamma": 90.0}, "columns": ["element", "x", "y", "height_Å"], "atoms": [["Sb", 0.5, 0.5821, -1.836], ["Sb", 0.0, 0.0802, -1.809], ["Sb", 0.5, 0.9195, 1.78], ["Sb", 0.0, 0.4083, 1.862], ["Te", 0.0, 0.4151, -3.576], ["Te", 0.5, 0.9142, -3.576], ["Te", 0.5, 0.5794, 3.576], ["Se", 0.5, 0.2461, -0.014], ["Se", 0.0, 0.7502, 0.001], ["Se", 0.0, 0.0828, 3.293]], "relaxed_in": "r²SCAN+rVV10"}, "bulk_crystal": {"cell": {"a": 20.249, "b": 4.159, "c": 7.199, "beta": 96.93}, "sites": [["Sb", "2a", 0, 0, 0], ["Sb", "2a", 0.18, 0, 0.3882], ["Sb", "2a", 0.497, 0, 0.4999], ["Sb", "2a", 0.6774, 0, 0.8989], ["Te", "2a", 0.4118, 0, 0.8073], ["Te", "2a", 0.7654, 0, 0.5894], ["Te", "2a", 0.9111, 0, 0.3011], ["Se", "2a", 0.0896, 0, 0.6988], ["Se", "2a", 0.2529, 0, 0.0877], ["Se", "2a", 0.5884, 0, 0.197]], "relaxed_in": "r²SCAN+rVV10", "starting_structure": "a calculated one from the Materials Project"}}, "values": {"exfoliation_energy_meV_per_Å2": 19.2, "exfoliation_energy_meV_per_atom": 57, "layer_band_gap_eV": 0.8, "layer_gap_is_direct": false, "layer_least_direct_gap_eV": 1.01, "layer_valence_top_at": "a point near k = (0.06, 0.49)", "layer_conduction_bottom_at": "Γ", "layer_band_gap_hse06_eV": 0.99, "layer_band_gap_with_spin_orbit_eV": 0.59, "layer_ionisation_energy_eV": [5.07, 5.3], "layer_electron_affinity_eV": [4.27, 4.5], "layer_step_in_vacuum_level_eV": 0.23, "layer_magnetic_order": "none", "layer_thickness_between_outermost_nuclei_Å": 7.15, "layer_strain_when_freed_percent": {"least": -0.4, "greatest": -0.3}, "layer_spacing_in_the_crystal_Å": 10.05, "shortest_contact_between_layers_Å": 3.8}, "ground_state": {"method": "r²SCAN+rVV10", "program": "dft", "energy_above_hull_meV_per_atom": 3, "magnetic_order": "none"}, "notes_on_the_results": {"notes": ["Where the edges lie is less sure than the gap, since other valleys may come close.", "In HSE06, by the DFT code, at the same positions and without spin–orbit coupling or a dipole correction, the layer's gap is 0.99 eV, indirect by 0.21 eV. The crystal's gap in HSE06 is 0.31 eV.", "In the DFT code's r²SCAN+rVV10, with no dipole correction, the layer's gap is 0.59 eV with spin–orbit coupling and 0.80 eV without."]}, "run_times": {"this_property": ["r²SCAN+rVV10 single point, 9 runs (10 atoms, 160 k-points): 16 to 48 s each on 16 vCPUs, summing to 4.6 min.", "r²SCAN+rVV10 single point, 3 runs (10 atoms): from 41 s (18 k-points) to 1.7 min (40 k-points, cell with vacuum) on 4 vCPUs, summing to 3.5 min.", "r²SCAN+rVV10 relaxation in a fixed cell, 4 runs (10 atoms, 40 k-points, cell with vacuum): from 34 s to 1.8 min (both of those: 3 steps) on 16 vCPUs, summing to 4.5 min.", "r²SCAN+rVV10 single point with band energies, 4 runs (10 atoms, cell with vacuum): from 32 s (36 k-points, bands at 57 k-points) to 79 s (40 k-points, bands at 80 k-points) on 16 vCPUs, summing to 3.9 min.", "HSE06 single point with band energies (10 atoms, 30 k-points, bands at 6 k-points): 4.1 min on 32 vCPUs (AMD EPYC).", "HSE06 single point with band energies, 3 runs (10 atoms, 64 k-points): from 3.4 min (bands at 5 k-points) to 4.0 min (bands at 6 k-points) on 16 vCPUs (AMD EPYC), summing to 11 min.", "r²SCAN+rVV10+SOC single point with band energies, 2 runs (10 atoms, 18 k-points): 75 s (bands at 15 k-points) and 41 min (with a search for the band edges over many further k-points) on 16 vCPUs (AMD EPYC).", "Together these used 20 vCPU-hours."]}}